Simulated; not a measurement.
{"formula": "Fr2NiCl5", "space_group": "P4/mmm", "property": "Bader charges", "method": {"name": "r²SCAN+U+rVV10 (U = 2.4 eV on Ni), with Bader's analysis of the density", "program": "our DFT code", "known_error": "In our tests on over 100 crystals, our DFT code's and VASP's mean charges of an element differed by 0.01 e in the median, and by about 0.3 e at most, in perchlorates, where our DFT code's match a calculation with all the electrons."}, "notes": ["Sites are numbered by element in the order of the structure's list, and are given only where an element's atoms differ by 0.05 e or more.", "A Bader charge is not an oxidation state: in a salt it's usually smaller, and in an alloy it also counts how the atoms share the space.", "Our own script averages the atoms' charges, and gives any maximum of the density on a bond between two like atoms of a non-metal or metalloid to those atoms.", "The values leave out spin–orbit coupling.", "The remaining notes are on the crystal's structure and ground state.", "Nearly all the compounds of Fr from which the hull is built are copies of like elements' compounds, so a missing competing phase is likelier than usual.", "In our tests on five chlorides and bromides, the gap in r²SCAN with a U was up to 1.5 eV too narrow.", "r²SCAN+U+rVV10 can choose the wrong magnetic order, or give one to a crystal that really has none."], "structure": {"cell": {"a": 7.155, "c": 5.113}, "sites": [["Fr", "2e", 0, 0.5, 0.5], ["Ni", "1a", 0, 0, 0], ["Cl", "1b", 0, 0, 0.5], ["Cl", "4j", 0.2222, 0.2222, 0]], "relaxed_in": "r²SCAN+U+rVV10 (U = 2.4 eV on Ni)", "starting_structure": "a guess, made by putting other elements into another crystal's structure, with its cell estimated from like compounds, by learned potentials and a fit to DFT's volumes"}, "values": {"mean_charges_e": {"Fr": 0.89, "Ni": 1.17, "Cl": -0.59}, "charges_of_unlike_sites_e": {"Cl1": -0.68, "Cl2": -0.56}, "mean_basin_volumes_Å3": {"Fr": 40.3, "Ni": 9.4, "Cl": 29.4}}, "ground_state": {"method": "r²SCAN+U+rVV10", "program": "our DFT code", "energy_above_hull_meV_per_atom": 85, "magnetic_order": "antiferromagnetic"}, "notes_on_the_results": {"notes": ["The basins leave out 9% of the cell, where the density is under 0.001 electrons per bohr³."]}, "run_times": {"this_property": ["Our DFT code, r²SCAN+U+rVV10 single point with Bader charges (16 atoms, 72 k-points, spin-polarised): 46 s on 16 vCPUs (Intel Xeon)."]}}